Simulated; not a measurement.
{"formula": "Sr4InGe3", "space_group": "Pmm2", "property": "electric field gradients and quadrupole couplings", "method": {"name": "r²SCAN", "program": "dft", "known_error": "In our tests on 74 crystals, 83 quadrupole couplings of various elements lay typically 10% from the measured ones, and within 25% four times in five, though small ones can be far off."}, "notes": ["The gradients are for atoms at rest. Vzz is the tensor's principal value of largest size. A coupling is the size of eQVzz/h, for the isotope's tabulated quadrupole moment Q (Stone, IAEA, INDC(NDS)-0833, 2021). A site's number counts its element's sites in the structure's order.", "Spin–orbit coupling is left out, which can move the gradients at and beside In. In our tests it moved some heavy elements' by next to nothing, and Bi's in Bi₂Se₃ by over half."], "caution": "Some of these results are doubtful; see the notes after them.", "structure": {"cell": {"a": 4.343, "b": 4.842, "c": 11.672}, "sites": [["Sr", "1a", 0, 0, 0], ["Sr", "1b", 0, 0.5, 0.4846], ["Sr", "1c", 0.5, 0, 0.2644], ["Sr", "1d", 0.5, 0.5, 0.7697], ["In", "1a", 0, 0, 0.6961], ["Ge", "1b", 0, 0.5, 0.1977], ["Ge", "1c", 0.5, 0, 0.549], ["Ge", "1d", 0.5, 0.5, 0.0626]], "relaxed_in": "r²SCAN", "starting_structure": "a calculated one, made by putting other elements into a structure from the Materials Project or the Crystallography Open Database and relaxing it with the learned potential PET-OMat"}, "values": {"sites": {"Sr1": {"Vzz_1e21_V_per_m2": -1.04, "asymmetry": 0.47, "isotope": "87Sr", "quadrupole_coupling_size_MHz": 7.7, "highest_NQR_line_MHz": 1.26}, "Sr2": {"Vzz_1e21_V_per_m2": 1.56, "asymmetry": 0.66, "isotope": "87Sr", "quadrupole_coupling_size_MHz": 11.5, "highest_NQR_line_MHz": 1.84}, "Sr3": {"Vzz_1e21_V_per_m2": 1.13, "asymmetry": 0.46, "isotope": "87Sr", "quadrupole_coupling_size_MHz": 8.34, "highest_NQR_line_MHz": 1.37}, "Sr4": {"Vzz_1e21_V_per_m2": -4.1, "asymmetry": 0.11, "isotope": "87Sr", "quadrupole_coupling_size_MHz": 30.2, "highest_NQR_line_MHz": 5.03}, "In": {"Vzz_1e21_V_per_m2": 4.38, "asymmetry": 0.75, "Vzz_axis": "along a", "isotope": "115In", "quadrupole_coupling_size_MHz": 81.7, "highest_NQR_line_MHz": 13.0}, "Ge1": {"Vzz_1e21_V_per_m2": -12.4, "asymmetry": 0.88, "isotope": "73Ge", "quadrupole_coupling_size_MHz": 58.6, "highest_NQR_line_MHz": 9.13}, "Ge2": {"Vzz_1e21_V_per_m2": -4.72, "asymmetry": 0.47, "isotope": "73Ge", "quadrupole_coupling_size_MHz": 22.4, "highest_NQR_line_MHz": 3.66}, "Ge3": {"Vzz_1e21_V_per_m2": -12.8, "asymmetry": 0.78, "isotope": "73Ge", "quadrupole_coupling_size_MHz": 60.8, "highest_NQR_line_MHz": 9.62}}}, "ground_state": {"method": "r²SCAN", "program": "dft", "energy_above_hull_meV_per_atom": 3, "magnetic_order": "none"}, "notes_on_the_results": {"notes": ["By Löwdin's projections, In's p orbital along the axis of Vzz holds 0.64 electrons, and the two across it 0.84 each on average. These counts move charge from anions to cations, so they compare only between sites with like neighbours, and to about 0.03 electron. In our tests such counts followed large changes of a gradient, but not always those of about 10%.", "At Sr1, Sr2, Sr3, Sr4, Ge1, Ge2 and Ge3, a coarser mesh of k-points may change the gradient by up to a quarter, or by 0.04 × 10²¹ V/m² where it is small.", "Where the asymmetry is near 1, Vzz's sign and axis say little."]}, "run_times": {"this_property": ["r²SCAN single point with electric field gradients, 2 runs (8 atoms): 18 s (792 k-points) and 29 s (1,560 k-points) on 16 vCPUs (AMD EPYC).", "r²SCAN single point (8 atoms, 336 k-points): 40 s on 4 vCPUs (AMD EPYC).", "Together these used 15 vCPU-minutes."]}}